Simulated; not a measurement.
{"formula": "Mg3NbPt12", "space_group": "P4/mmm", "property": "orbital make-up of the electronic states", "method": {"name": "r²SCAN, with Löwdin's projections of the states", "program": "our DFT code", "known_error": "In our tests on 61 crystals, our DFT code and VASP agreed within 0.05 eV on a centre and 1 point on a share nine times in ten, but another choice of orbitals often changes a share by 10 to 60% of itself, and typically moves a centre by 0.1 eV, or by 0.3 for an early metal's d and 0.7 for a metal's p."}, "notes": ["Our DFT code projects the states on free atoms' orbitals, made orthogonal by Löwdin's method, and our own script averages over energy, so counts and shares are approximate.", "A shell's centre is the mean energy of the middle 80% of its filled states, over all its element's atoms, and its marks are the means around their 10% and 90% points. Its count includes its share of the bonds, so a formally empty shell has one too.", "Energies are from the Fermi level, and states are counted down to −12 eV, or −17 for Nb 4d. A shell may have gaps between its marks, so its centre is a mean and needn't be a level. Weight in a distant band can pull a mark far out, and the centre too.", "Densities of states are of both spins, and are converged to about 5%, except beside narrow peaks and in dips. Those at the Fermi level are averaged over about 0.1 eV, so beside a steep edge they take in its tail.", "The rest of the states lies in shells that aren't named, such as most elements' outer s, or in no orbital, as between the atoms. Most metals' empty p shells aren't projected on, so their neighbours' counts and shares take in part of that weight.", "These states are calculated without spin–orbit coupling, which would split Pt 5d."], "structure": {"cell": {"a": 3.942, "c": 15.728}, "sites": [["Mg", "1a", 0, 0, 0], ["Mg", "2g", 0, 0, 0.2467], ["Nb", "1b", 0, 0, 0.5], ["Pt", "1c", 0.5, 0.5, 0], ["Pt", "1d", 0.5, 0.5, 0.5], ["Pt", "2h", 0.5, 0.5, 0.2498], ["Pt", "4i", 0, 0.5, 0.1244], ["Pt", "4i", 0, 0.5, 0.3764]], "relaxed_in": "r²SCAN", "starting_structure": "a calculated one from the Alexandria database"}, "values": {"filled_shells": {"Nb 4d": {"electrons_per_atom": 4.1, "centre_eV": -3.88, "lower_mark_eV": -6.7, "upper_mark_eV": -0.8}, "Pt 5d": {"electrons_per_atom": 9.0, "centre_eV": -3.46, "lower_mark_eV": -5.8, "upper_mark_eV": -1.1}}, "states_at_the_fermi_level_per_eV_per_atom": 0.71, "mean_states_per_eV_per_atom_in_ranges_from_the_fermi_level": {"−1.5 to 0 eV": 0.8, "−0.3 to 0 eV": 0.73, "0 to 0.3 eV": 0.62, "0 to 1.5 eV": 0.4}, "shares_at_the_fermi_level_percent": {"Pt 5d": 81, "Nb 4d": 3, "the rest": 16}, "states_at_the_fermi_level_per_eV_per_atom_of_its_element": {"Nb 4d": 0.36, "Pt 5d": 0.77}}, "ground_state": {"method": "r²SCAN", "program": "our DFT code", "energy_above_hull_meV_per_atom": 2, "magnetic_order": "none"}, "notes_on_the_results": {"notes": ["Within 1.5 eV of the Fermi level the density of states, per eV and atom and averaged over about 0.1 eV, is highest (1.43) at the lower end of that range. Within 1.5 eV of the Fermi level it is lowest (0.21) at +0.80 eV."]}, "run_times": {"this_property": ["Our DFT code, r²SCAN single point with density of states (16 atoms, 243 k-points, 1,445-point k-mesh for the density of states): 40 s on 16 vCPUs (Intel Xeon)."]}}